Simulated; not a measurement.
{"formula": "BPO4", "space_group": "I-4", "property": "relaxed structure and ground state", "method": {"name": "PBE", "program": "VASP 6.6.1", "in_general": "The crystal is relaxed with density functional theory in VASP, a plane-wave PAW code, using PBE, a GGA functional, with spin. DFT starts from a learned potential's guess (PET-MAD or PET-OMat) where that lies near the starting structure, and from the starting structure too where the guess goes far. A few collinear magnetic orders are tried wherever a moment survives, and the relaxation keeps the starting symmetry unless such an order lowers it. All this is at 0 K, for perfectly ordered crystals, without zero-point energy, spin–orbit coupling, a Hubbard U or long-range dispersion forces. VASP gives the energies, forces and stresses, and our own optimiser moves the atoms and the cell, with the stress corrected for the finite cutoff."}, "values": {"volume_Å3_per_atom": 10.96, "density_g_per_cm3": 2.67, "formation_energy_eV_per_atom": -2.284, "band_gap_eV": 7.28, "least_direct_gap_eV": 7.43, "magnetic_order": "none"}, "structure": {"cell": {"a": 4.428, "c": 6.705}, "sites": [["B", "2a", 0, 0, 0], ["P", "2c", 0, 0.5, 0.25], ["O", "8g", 0.1332, 0.2413, 0.1231]], "relaxed_in": "PBE", "starting_structure": "a measured one from the Crystallography Open Database", "before_relaxation": {"space_group": "I-4", "cell": {"a": 4.332, "c": 6.64}, "sites": [["B", "2a", 0, 0, 0], ["P", "2c", 0, 0.5, 0.25], ["O", "8g", 0.138, 0.24, 0.119]]}}, "measured": ["Measured at an unlisted temperature: a = 4.332 Å and c = 6.640 Å (Zeitschrift für Physikalische Chemie, Abteilung B: Chemie der Elementarprozesse, Aufbau der Materie 24, 215, 1934; COD 1010299). Cells that old were often given in kX units, and so may be 0.2% too short. The relaxed volume is 5.5% larger. In the measured cell, the relaxed fractional coordinates put every atom within 0.04 Å of its measured place."], "notes_on_the_results": {"notes": ["Relaxed BPO₄: space group I-4, 6 atoms in the primitive cell, 10.96 Å³ per atom, 2.67 g/cm³", "Neighbours: B has 4 O at 1.47 Å. P has 4 O at 1.54 Å. O has 1 B at 1.47 Å and 1 P at 1.54 Å (B–O–P 134°).", "Formation energy: −2.284 eV per atom, from α-rhombohedral B (space group R-3m), black P (space group Cmce; measured enthalpies start from red P or else from white P, which lies higher) and O₂ molecules.", "Magnetism: no moments survive from a start with parallel spins.", "Band gap (PBE): 7.28 eV, indirect, from the zone-boundary point k = (0, 0, 1) to Γ. The least direct gap is 7.43 eV, at Γ. Here k is in the reciprocal axes of the conventional cell."]}, "run_times": {"this_calculation": ["VASP, PBE single point, 2 runs (6 atoms): 12 s (75 k-points, spin-polarised, light settings) and 22 s (300 k-points) on 16 vCPUs (AMD EPYC).", "The learned potential PET-OMat, finite-difference Hessian to precondition DFT's relaxation (6 atoms): 9 s on 4 vCPUs (AMD EPYC).", "VASP, PBE relaxation (6 atoms, 75 k-points, 2 steps): 13 s on 16 vCPUs (AMD EPYC).", "VASP, PBE single point with band energies (6 atoms, 5×5×5 k-mesh, bands at 142 k-points): 13 s on 16 vCPUs (Intel Xeon).", "Together these used 17 vCPU-minutes."]}}